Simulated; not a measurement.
{"formula": "Sr2PdGa4Ge3", "space_group": "P-4m2", "property": "orbital make-up of the electronic states", "method": {"name": "r²SCAN, with Löwdin's projections of the states", "program": "our DFT code", "known_error": "In our tests on 61 crystals, our DFT code and VASP agreed within 0.05 eV on a centre and 1 point on a share nine times in ten, but another choice of orbitals often changes a share by 10 to 60% of itself, and typically moves a centre by 0.1 eV, or by 0.3 for an early metal's d and 0.7 for a metal's p."}, "notes": ["Our DFT code projects the states on free atoms' orbitals, made orthogonal by Löwdin's method, and our own script averages over energy, so counts and shares are approximate.", "A shell's centre is the mean energy of the middle 80% of its filled states, over all its element's atoms, and its marks are the means around their 10% and 90% points. Its count includes its share of the bonds, so a formally empty shell has one too.", "Energies are from the Fermi level, and states are counted down to −12 eV, or −17 for Ga 4s, Ga 4p, Ge 4s and Ge 4p. A shell may have gaps between its marks, so its centre is a mean and needn't be a level. Weight in a distant band can pull a mark far out, and the centre too.", "Densities of states are of both spins, and are converged to about 5%, except beside narrow peaks and in dips. Those at the Fermi level are averaged over about 0.1 eV, so beside a steep edge they take in its tail.", "The rest of the states lies in shells that aren't named, such as most elements' outer s, or in no orbital, as between the atoms. Most metals' empty p shells aren't projected on, so their neighbours' counts and shares take in part of that weight.", "The empty d shell of Sr is projected on for the shares, and not for the counts.", "The d shell of Sr is wide enough to take in part of the neighbours' states, so its weight at the Fermi level can be too high."], "structure": {"cell": {"a": 4.516, "c": 10.371}, "sites": [["Sr", "2g", 0, 0.5, 0.2435], ["Pd", "1a", 0, 0, 0], ["Ga", "1c", 0.5, 0.5, 0.5], ["Ga", "1d", 0, 0, 0.5], ["Ga", "2g", 0, 0.5, 0.8782], ["Ge", "1b", 0.5, 0.5, 0], ["Ge", "2g", 0, 0.5, 0.6293]], "relaxed_in": "r²SCAN", "starting_structure": "a calculated one from the Alexandria database"}, "values": {"filled_shells": {"Pd 4d": {"electrons_per_atom": 9.4, "centre_eV": -3.11, "lower_mark_eV": -4.3, "upper_mark_eV": -1.9}, "Ga 4s": {"electrons_per_atom": 1.2, "centre_eV": -6.54, "lower_mark_eV": -10.7, "upper_mark_eV": -1.4}, "Ga 4p": {"electrons_per_atom": 2.2, "centre_eV": -3.89, "lower_mark_eV": -9.9, "upper_mark_eV": -0.7}, "Ge 4s": {"electrons_per_atom": 1.4, "centre_eV": -8.86, "lower_mark_eV": -11.2, "upper_mark_eV": -3.1}, "Ge 4p": {"electrons_per_atom": 3.0, "centre_eV": -3.67, "lower_mark_eV": -7.4, "upper_mark_eV": -1.1}}, "states_at_the_fermi_level_per_eV_per_atom": 0.29, "mean_states_per_eV_per_atom_in_ranges_from_the_fermi_level": {"−1.5 to 0 eV": 0.32, "−0.3 to 0 eV": 0.31, "0 to 0.3 eV": 0.26, "0 to 1.5 eV": 0.38}, "shares_at_the_fermi_level_percent": {"Ga 4p": 34, "Sr 4d": 19, "Ge 4p": 14, "Ga 4s": 12, "Ge 4s": 7, "Pd 4d": 6, "the rest": 7}, "states_at_the_fermi_level_per_eV_per_atom_of_its_element": {"Sr 4d": 0.28, "Pd 4d": 0.17, "Ga 4s": 0.088, "Ga 4p": 0.24, "Ge 4s": 0.068, "Ge 4p": 0.14}}, "ground_state": {"method": "r²SCAN", "program": "our DFT code", "energy_above_hull_meV_per_atom": 78, "magnetic_order": "none"}, "notes_on_the_results": {"notes": ["Within 1.5 eV of the Fermi level the density of states, per eV and atom and averaged over about 0.1 eV, is highest (0.60) at +0.85 eV. Within 1.5 eV of the Fermi level it is lowest (0.24) at +0.05 eV."]}, "run_times": {"this_property": ["Our DFT code, r²SCAN single point with density of states, 2 runs (10 atoms, 256 k-points, 1,575-point k-mesh for the density of states): 40 to 41 s each on 16 vCPUs (AMD EPYC).", "Of these, the runs added for the analysis of the shells (methods run: r²SCAN) used 11 vCPU-minutes.", "Of these, the runs added for the analysis of the Fermi level (methods run: r²SCAN) used 11 vCPU-minutes.", "A calculation may also rest on runs that weren't added for it."]}}